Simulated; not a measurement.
{"formula": "Li3Mg5PbBi3", "space_group": "R3m", "property": "spin–orbit splittings at the band edges", "method": {"name": "r²SCAN with spin–orbit coupling", "program": "dft", "known_error": "In our tests on 11 semiconductors with no atom heavier than tellurium, r²SCAN's split-off energies were typically 5% under the measured ones (in Carrier and Wei, arXiv:cond-mat/0403409), while its gaps are usually too narrow, and its spin splittings have had only one test against measurement (Sakano et al., arXiv:1205.3005)."}, "notes": ["The bands, and so the gap, were made self-consistent with spin–orbit coupling, with no atom moved.", "Coordinates of k are in the reciprocal axes of the conventional cell.", "The remaining notes are on the crystal's structure and ground state.", "The ground state's two gaps alone don't show whether spin–orbit coupling has inverted the bands.", "Without spin–orbit coupling, the gap in r²SCAN+rVV10 of a compound of Pb, Bi or Po can be far wider than the real one, as it is in PbTe and Bi₂Te₃.", "With spin–orbit coupling a gap in r²SCAN+rVV10 is usually too narrow, unless the bands are inverted, so it needn't be nearer the real one than the gap without."], "caution": "Some of these results are doubtful; see the notes after them.", "structure": {"cell": {"a": 4.785, "c": 46.968}, "sites": [["Li", "3a", 0, 0, 0], ["Li", "3a", 0, 0, 0.25], ["Li", "3a", 0, 0, 0.4999], ["Mg", "3a", 0, 0, 0.1239], ["Mg", "3a", 0, 0, 0.3742], ["Mg", "3a", 0, 0, 0.6248], ["Mg", "3a", 0, 0, 0.7483], ["Mg", "3a", 0, 0, 0.8754], ["Pb", "3a", 0, 0, 0.0618], ["Bi", "3a", 0, 0, 0.3117], ["Bi", "3a", 0, 0, 0.5621], ["Bi", "3a", 0, 0, 0.8128]], "relaxed_in": "r²SCAN+rVV10", "starting_structure": "a calculated one from the Materials Project"}, "values": {"r²SCAN_gap_without_the_coupling_eV": 0.69, "r²SCAN_gap_with_the_coupling_eV": 0.22, "valence_top_at": "Γ", "conduction_bottom_at": "zone-boundary point k = (0, 0.5, 1)", "valence_spin_splitting_meV": 0, "valence_spin_splitting_coefficient_α_eV_Å": "under 0.05", "conduction_spin_splitting_meV": 0, "conduction_spin_splitting_coefficient_α_eV_Å": "under 0.05"}, "ground_state": {"method": "r²SCAN+rVV10", "program": "dft", "energy_above_hull_meV_per_atom": 6, "magnetic_order": "none"}, "notes_on_the_results": {"notes": ["In so narrow a gap the coupling may have inverted the bands, which this calculation doesn't check.", "Without the coupling, the valence edge at Γ has three levels within 317 meV. With it, the second pair of levels there lies 203 meV lower than the first, and the third 682 meV lower. The closest fit to one threefold level has a split-off energy of 511 meV. That doesn't count as a value, since levels so far apart may be unrelated, and fit by chance.", "Without the coupling, the conduction edge isn't a threefold level that lies clear of the other bands, so it gets no split-off energy.", "Spins at the valence edge: the band's two branches lie within 1 meV of each other. Near Γ they have no splitting that is linear in k, or one with a coefficient under 0.05 eV Å.", "Spins at the conduction edge: the band's two branches lie within 1 meV of each other. Near the zone-boundary point k = (0, 0.5, 1) they have no splitting that is linear in k, or one with a coefficient under 0.05 eV Å. The fit gives about 0.015, which is too small to be resolved here."]}, "run_times": {"this_property": ["r²SCAN single point, 2 runs (12 atoms): 13 s (49 k-points) and 23 s (128 k-points) on 4 vCPUs (Intel Xeon).", "r²SCAN single point with band energies (12 atoms, 100 k-points, bands at 59 k-points): 11 s on 16 vCPUs (Intel Xeon).", "r²SCAN single point with band energies (12 atoms, 100 k-points, bands at 8 k-points): 21 s on 4 vCPUs (Intel Xeon).", "r²SCAN+SOC single point with band energies (12 atoms, 64 k-points, with a search for the band edges over many further k-points): 50 s on 16 vCPUs (Intel Xeon).", "Together these used 20 vCPU-minutes."]}}